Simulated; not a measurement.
{"material": "NiAs on CdSe(10-10)", "family": "semiconductors under one contact", "design": {"semiconductor": "CdSe", "face": "(10-10)", "contact": "NiAs"}, "name": "NiAs on CdSe(10-10)", "semiconductor": "CdSe", "semiconductor_face": "(10-10)", "contact": "NiAs", "contact_structure": "NiAs type", "contact_space_group": "P6_3/mmc", "spin": "none, so any magnetic order is left out", "terminating_element": null, "segregated_element": null, "method": "Periodic cells of alternating semiconductor and contact, each with two interfaces and its own orientation of the contact, which takes the strain. The learned potential PET-MAD chose each cell's endings and arrangement. Our DFT code then relaxed all but the semiconductor's middle in r²SCAN (PAW, 480 eV). A barrier joins r²SCAN's Fermi level to the bulk's HSE06 band edges through the electrostatic potential in that middle, with spin–orbit coupling in the valence edge. It and the interface energy are means of the cell's two interfaces. The interface energy is against the bulk semiconductor and the strained contact, whose strain energy is the learned potential's, at the chemical potentials given, which are in the middle of any range that is left free, and against the pure element for any added atoms. That with no reservoir has each cell at the potentials that favour it least, of those that the two crystals allow. A relaxation has settled once its forces are under 0.12 eV/Å and the next step promises under 0.03 eV, or once they are under 0.35 eV/Å and two steps have gained under 0.03 eV.", "check_against_measurements": {"summary": "The calculated electron barriers were compared with 84 published values, for cleanly laid metals and a few silicides on 16 semiconductors, and their difference between two semiconductors under one contact was 0.42 eV off (root mean square), or 0.38 eV without two partly finished cases. Diamond, SiC, GaN and ZnO were then set aside, as their barriers had been 0.6 to 1.2 eV off in separate checks of changing the contact, and on the other eleven it was 0.30 eV off, against 0.58 eV for predicting none, with barriers that were 0.16 eV too low on average, and nearly 0.4 eV on ZnS, ZnTe and CdTe. The difference between two contacts on one III–V crystal was worse than predicting none, and so was that between two nitrides or other such compounds on Si or Ge. On Ge, counting a later comparison, six of the seven contacts that were calculated under 0.35 eV measure 0.49 to 0.60. The ordered alloys, InAs, GaSb, AlSb, AlP, BP, BAs, BeTe, CdSe, the polar faces of CdS, compound contacts on any of these but Si and Ge, hole barriers, interface energies and the effect of changing the face are unchecked.", "properties": {"electron barrier": {"bar": "missed, with an error in a change of 0.42 eV, against a bar of 0.40 and 1.50 for predicting no change, once two partly finished cases are counted", "least_change_taken_as_resolved": "0.45 eV"}}, "failed": {"a barrier's change between two contacts on one III–V crystal": "an error in a change of 0.22 eV, against a bar of 0.40 and 0.17 for predicting no change", "a barrier's change between two nitrides or other such compounds on Si or Ge": "an error in a change of 0.36 eV, against a bar of 0.40 and 0.26 for predicting no change"}}, "notes": ["arsenic's chemical potential is against its layers as r²SCAN relaxed them, which lie much further apart than in grey arsenic", "every interface is clean and at 0 K; the search lets the outer 3 to 4 Å of each crystal mix, which for a reactive metal can take up most or all of the contact, as that may be only 11 Å thick", "the search is short and can miss the lowest arrangement, and the barriers have no image lowering or band bending", "the k-mesh is shifted to leave out the zone's centre, so states at a band's very edge aren't sampled; a negative barrier means that the Fermi level lies in the band, and its size is rough", "VASP supplied the band edges' small steps from the k-mesh to the true extrema, and the spin–orbit shift"], "caution": "Some of these results are doubtful; see the notes after them.", "electron_barrier_eV": 0.25, "hole_barrier_eV": 1.16, "hse06_band_gap_eV": 1.41, "interface_energy_J_per_m2": 0.84, "interface_energy_with_no_reservoir_J_per_m2": 0.89, "values_are": "means over the cells", "cells_without_a_result": 0, "barrier_standard_error_eV": 0.1, "barrier_standard_error_is": "from the 0.14 eV by which such a contact's cells usually scatter", "chemical_potentials_against_the_elements_eV": {"Cd": -0.76, "Se": -0.76, "Ni": -0.29, "As": -0.29}, "cells": [{"contact_face": "(0001)", "contact_strains_percent": [4.5, -1.6], "area_angstrom2": 92.4, "formula": "As48Cd42Ni46Se42", "electron_barrier_eV": 0.18, "hole_barrier_eV": 1.23, "interface_energy_J_per_m2": 0.89, "rough_electron_barriers_at_the_semiconductors_upper_and_lower_faces_from_the_field_in_its_middle_eV": [0.03, 0.33], "k_mesh": [4, 2, 1], "largest_force_eV_per_angstrom": 0.047, "relaxation_settled": true, "thickest_mixed_layer_angstrom": 0.0, "contact_atoms": 94, "contact_atoms_over_3.6_angstrom_from_the_semiconductors": 75, "structure_from_the_learned_potential": {"lattice_angstrom": [[0.0, 7.089, 0.0], [-13.038, 0.0, 0.0], [-2.712, 3.196, 41.43]], "species": ["Ni", "Ni", "Ni", "Ni", "Ni", "Ni", "Ni", "Ni", "As", "As", "Ni", "As", "As", "As", "As", "As", "As", "Ni", "Ni", "Ni", "Cd", "Cd", "Cd", "Se", "Se", "Se", "Se", "Se", "Se", "Cd", "Cd", "Cd", "Cd", "Cd", "Cd", "Se", "Se", "Se", "Cd", "Se", "Cd", "Se", "Cd", "Se", "Cd", "Se", "Cd", "Se", "Cd", "Se", "Cd", "Se", "Cd", "Se", "Cd", "Se", "Cd", "Se", "Cd", "Se", "Cd", "Se", "Cd", "Se", "Cd", "Se", "Cd", "Se", "Cd", "Se", "Cd", "Se", "Cd", "Se", "Cd", "Se", "Cd", "Se", "Cd", "Se", "Cd", "Se", "Cd", "Se", "Cd", "Se", "Se", "Cd", "Se", "Cd", "Se", "Cd", "Cd", "Cd", "Se", "Cd", "Se", "Se", "Se", "Cd", "Cd", "Se", "Se", "Cd", "Ni", "Ni", "As", "As", "As", "As", "As", "As", "As", "As", "Ni", "Ni", "Ni", "Ni", "Ni", "Ni", "Ni", "Ni", "As", "As", "As", "As", "As", "As", "As", "As", "Ni", "Ni", "Ni", "Ni", "Ni", "Ni", "Ni", "Ni", "As", "As", "As", "As", "As", "As", "As", "As", "Ni", "Ni", "Ni", "Ni", "Ni", "Ni", "Ni", "Ni", "As", "As", "As", "As", "As", "As", "As", "As", "Ni", "Ni", "Ni", "Ni", "Ni", "Ni", "Ni", "Ni", "As", "As", "As", "As", "As", "As", "As", "As"], "cartesian_positions_angstrom": [[-12.436, 4.813, -16.109], [-9.443, 2.962, -16.022], [-5.969, 4.805, -15.984], [-2.534, 6.586, -15.966], [-9.484, 6.639, -15.919], [-12.179, 1.228, -15.92], [-2.561, 2.937, -15.943], [-5.756, 1.286, -15.884], [-3.646, 4.765, -15.025], [-0.436, 2.98, -14.908], [-8.003, 1.191, -14.734], [-0.442, 6.616, -14.797], [-3.669, 1.183, -14.737], [-10.41, 4.828, -14.715], [-6.502, 6.626, -14.469], [-10.276, 1.346, -14.424], [-6.762, 3.107, -14.434], [-12.568, 4.725, -13.735], [-8.993, 3.308, -13.694], [-5.368, 4.802, -13.601], [-8.591, 0.184, -12.198], [-4.356, 0.228, -12.193], [-12.969, -0.005, -11.994], [-8.696, 4.546, -11.767], [-4.437, 4.64, -11.524], [-12.974, 4.438, -11.527], [-2.147, 0.838, -10.791], [-10.787, 0.833, -10.742], [-6.489, 0.936, -10.712], [-2.23, 3.451, -10.661], [-10.741, 3.457, -10.512], [-6.61, 3.551, -10.485], [-6.498, 0.018, -8.196], [-10.861, -0.023, -8.202], [-2.168, -0.026, -8.236], [-2.184, 4.397, -8.161], [-10.867, 4.406, -8.058], [-6.538, 4.451, -8.022], [-8.704, 3.497, -6.853], [-8.689, 0.849, -6.925], [-4.331, 3.521, -6.882], [-4.319, 0.861, -6.927], [-13.07, 3.506, -6.883], [-13.045, 0.843, -6.936], [-4.346, 7.088, -4.391], [-4.346, 4.424, -4.391], [-13.038, 7.088, -4.391], [-13.038, 4.424, -4.391], [-8.692, 7.088, -4.391], [-8.692, 4.424, -4.391], [-6.519, 3.544, -3.136], [-6.519, 0.879, -3.136], [-2.173, 3.544, -3.136], [-2.173, 0.879, -3.136], [-10.865, 3.544, -3.136], [-10.865, 0.879, -3.136], [-2.173, 7.088, -0.627], [-2.173, 4.424, -0.627], [-10.865, 7.088, -0.627], [-10.865, 4.424, -0.627], [-6.519, 7.088, -0.627], [-6.519, 4.424, -0.627], [-4.346, 3.544, 0.627], [-4.346, 0.879, 0.627], [-13.038, 3.544, 0.627], [-13.038, 0.879, 0.627], [-8.692, 3.544, 0.627], [-8.692, 0.879, 0.627], [-13.038, 7.088, 3.136], [-13.038, 4.424, 3.136], [-8.692, 7.088, 3.136], [-8.692, 4.424, 3.136], [-4.346, 7.088, 3.136], [-4.346, 4.424, 3.136], [-2.173, 3.544, 4.391], [-2.173, 0.879, 4.391], [-10.865, 3.544, 4.391], [-10.865, 0.879, 4.391], [-6.519, 3.544, 4.391], [-6.519, 0.879, 4.391], [-10.844, 7.049, 6.854], [-10.89, 4.391, 6.961], [-6.577, 7.054, 6.85], [-6.533, 4.397, 6.936], [-2.116, 7.058, 6.878], [-2.148, 4.394, 6.924], [-4.373, 0.83, 7.985], [-8.701, 3.509, 8.14], [-12.971, 0.847, 8.125], [-4.326, 3.471, 8.121], [-8.711, 0.863, 8.178], [-0.027, 3.502, 8.254], [-4.512, 6.971, 10.439], [-12.947, 6.988, 10.612], [-4.366, 4.352, 10.634], [-8.613, 0.118, 10.7], [-0.103, 4.377, 10.799], [-8.702, 4.511, 10.804], [-2.225, 1.003, 11.144], [-6.449, 3.366, 11.864], [-10.944, 3.525, 11.914], [-6.436, 0.747, 11.945], [-10.852, 0.873, 11.97], [-2.324, 3.558, 12.153], [-8.55, 4.434, 13.26], [-2.113, 0.958, 13.389], [-7.458, 6.194, 14.343], [-0.996, 6.28, 14.44], [-10.699, 4.471, 14.447], [-4.167, 4.423, 14.445], [-4.17, 0.896, 14.462], [-7.499, 2.73, 14.484], [-0.956, 2.657, 14.517], [-10.724, 0.874, 14.55], [-8.569, 0.864, 15.511], [-11.884, 6.218, 15.528], [-5.338, 6.193, 15.506], [-11.827, 2.676, 15.551], [-5.319, 2.676, 15.548], [-2.067, 4.479, 15.598], [-8.65, 4.452, 15.682], [-2.074, 0.918, 15.757], [-6.489, 4.45, 16.729], [-3.245, 6.21, 16.76], [-3.247, 2.711, 16.781], [-12.99, 4.455, 16.805], [-6.468, 0.888, 16.768], [-12.978, 0.892, 16.813], [-9.725, 6.238, 16.828], [-9.741, 2.651, 16.839], [-2.105, 0.903, 18.128], [-2.109, 4.453, 18.08], [-11.854, 6.219, 18.065], [-8.593, 0.901, 18.056], [-11.879, 2.68, 18.071], [-8.617, 4.438, 18.106], [-5.373, 6.217, 18.034], [-5.399, 2.684, 18.048], [-0.962, 2.684, 19.301], [-0.958, 6.21, 19.29], [-10.752, 0.908, 19.301], [-7.495, 2.67, 19.302], [-10.758, 4.445, 19.312], [-7.492, 6.216, 19.288], [-4.252, 0.907, 19.265], [-4.242, 4.451, 19.271], [-2.072, 0.903, 20.514], [-2.068, 4.446, 20.514], [-11.887, 6.21, 20.54], [-8.628, 0.903, 20.534], [-11.88, 2.689, 20.544], [-8.626, 4.445, 20.553], [-5.354, 6.222, 20.502], [-5.345, 2.681, 20.504], [-3.244, 2.675, 21.726], [-3.25, 6.216, 21.723], [-12.971, 0.906, 21.756], [-9.739, 2.665, 21.796], [-12.986, 4.452, 21.8], [-9.734, 6.226, 21.774], [-6.498, 0.904, 21.727], [-6.492, 4.45, 21.763], [-2.119, 0.904, 22.918], [-2.155, 4.45, 22.967], [-11.787, 6.266, 23.005], [-8.619, 0.897, 22.997], [-11.816, 2.644, 23.024], [-8.64, 4.447, 23.016], [-5.416, 6.226, 22.972], [-5.417, 2.665, 22.96], [-0.999, 2.68, 24.106], [-1.028, 6.222, 24.141], [-10.832, 0.924, 24.418], [-7.461, 2.687, 24.296], [-10.764, 4.434, 24.314], [-7.483, 6.228, 24.275], [-4.241, 0.88, 24.187], [-4.202, 4.43, 24.195]]}, "structure_relaxed_in_r2scan": {"lattice_angstrom": [[0.0, 7.089, 0.0], [-13.038, 0.0, 0.0], [-2.728, 3.183, 41.463]], "species": ["Ni", "Ni", "Ni", "Ni", "Ni", "Ni", "Ni", "Ni", "As", "As", "Ni", "As", "As", "As", "As", "As", "As", "Ni", "Ni", "Ni", "Cd", "Cd", "Cd", "Se", "Se", "Se", "Se", "Se", "Se", "Cd", "Cd", "Cd", "Cd", "Cd", "Cd", "Se", "Se", "Se", "Cd", "Se", "Cd", "Se", "Cd", "Se", "Cd", "Se", "Cd", "Se", "Cd", "Se", "Cd", "Se", "Cd", "Se", "Cd", "Se", "Cd", "Se", "Cd", "Se", "Cd", "Se", "Cd", "Se", "Cd", "Se", "Cd", "Se", "Cd", "Se", "Cd", "Se", "Cd", "Se", "Cd", "Se", "Cd", "Se", "Cd", "Se", "Cd", "Se", "Cd", "Se", "Cd", "Se", "Se", "Cd", "Se", "Cd", "Se", "Cd", "Cd", "Cd", "Se", "Cd", "Se", "Se", "Se", "Cd", "Cd", "Se", "Se", "Cd", "Ni", "Ni", "As", "As", "As", "As", "As", "As", "As", "As", "Ni", "Ni", "Ni", "Ni", "Ni", "Ni", "Ni", "Ni", "As", "As", "As", "As", "As", "As", "As", "As", "Ni", "Ni", "Ni", "Ni", "Ni", "Ni", "Ni", "Ni", "As", "As", "As", "As", "As", "As", "As", "As", "Ni", "Ni", "Ni", "Ni", "Ni", "Ni", "Ni", "Ni", "As", "As", "As", "As", "As", "As", "As", "As", "Ni", "Ni", "Ni", "Ni", "Ni", "Ni", "Ni", "Ni", "As", "As", "As", "As", "As", "As", "As", "As"], "cartesian_positions_angstrom": [[-12.466, 4.807, -16.113], [-9.454, 3.006, -16.001], [-6.006, 4.814, -15.948], [-2.537, 6.583, -15.98], [-9.432, 6.604, -15.882], [-12.189, 1.259, -15.928], [-2.587, 2.959, -15.975], [-5.736, 1.283, -15.886], [-3.654, 4.778, -15.016], [-0.455, 3.011, -14.923], [-7.991, 1.218, -14.751], [-0.426, 6.622, -14.826], [-3.67, 1.187, -14.752], [-10.4, 4.82, -14.676], [-6.486, 6.639, -14.448], [-10.272, 1.371, -14.426], [-6.74, 3.111, -14.39], [-12.565, 4.751, -13.735], [-8.969, 3.281, -13.66], [-5.377, 4.797, -13.591], [-8.585, 0.2, -12.219], [-4.37, 0.204, -12.212], [-12.968, -0.056, -12.011], [-8.723, 4.56, -11.744], [-4.458, 4.642, -11.49], [-12.979, 4.4, -11.52], [-2.143, 0.82, -10.812], [-10.798, 0.823, -10.734], [-6.488, 0.942, -10.705], [-2.248, 3.441, -10.693], [-10.75, 3.453, -10.487], [-6.635, 3.559, -10.476], [-6.497, 0.017, -8.205], [-10.865, -0.026, -8.208], [-2.172, -0.035, -8.258], [-2.19, 4.387, -8.172], [-10.875, 4.405, -8.032], [-6.547, 4.452, -8.001], [-8.71, 3.486, -6.852], [-8.691, 0.843, -6.921], [-4.332, 3.519, -6.892], [-4.315, 0.857, -6.927], [-13.087, 3.498, -6.89], [-13.052, 0.836, -6.936], [-4.346, 7.088, -4.391], [-4.346, 4.424, -4.391], [-13.038, 7.088, -4.391], [-13.038, 4.424, -4.391], [-8.692, 7.088, -4.391], [-8.692, 4.424, -4.391], [-6.519, 3.544, -3.136], [-6.519, 0.879, -3.136], [-2.173, 3.544, -3.136], [-2.173, 0.879, -3.136], [-10.865, 3.544, -3.136], [-10.865, 0.879, -3.136], [-2.173, 7.088, -0.627], [-2.173, 4.424, -0.627], [-10.865, 7.088, -0.627], [-10.865, 4.424, -0.627], [-6.519, 7.088, -0.627], [-6.519, 4.424, -0.627], [-4.346, 3.544, 0.627], [-4.346, 0.879, 0.627], [-13.038, 3.544, 0.627], [-13.038, 0.879, 0.627], [-8.692, 3.544, 0.627], [-8.692, 0.879, 0.627], [-13.038, 7.088, 3.136], [-13.038, 4.424, 3.136], [-8.692, 7.088, 3.136], [-8.692, 4.424, 3.136], [-4.346, 7.088, 3.136], [-4.346, 4.424, 3.136], [-2.173, 3.544, 4.391], [-2.173, 0.879, 4.391], [-10.865, 3.544, 4.391], [-10.865, 0.879, 4.391], [-6.519, 3.544, 4.391], [-6.519, 0.879, 4.391], [-10.835, 7.045, 6.863], [-10.883, 4.388, 6.95], [-6.583, 7.046, 6.857], [-6.541, 4.394, 6.921], [-2.11, 7.058, 6.888], [-2.145, 4.396, 6.911], [-4.372, 0.84, 7.949], [-8.701, 3.505, 8.158], [-12.962, 0.848, 8.111], [-4.328, 3.476, 8.113], [-8.706, 0.862, 8.168], [-0.025, 3.503, 8.248], [-4.497, 6.983, 10.417], [-12.945, 6.996, 10.629], [-4.363, 4.363, 10.604], [-8.604, 0.109, 10.71], [-0.122, 4.382, 10.777], [-8.702, 4.514, 10.769], [-2.218, 1.022, 11.091], [-6.441, 3.404, 11.873], [-10.951, 3.553, 11.895], [-6.413, 0.777, 11.903], [-10.841, 0.894, 11.945], [-2.352, 3.541, 12.169], [-8.577, 4.434, 13.235], [-2.118, 0.956, 13.357], [-7.487, 6.178, 14.334], [-1.005, 6.282, 14.409], [-10.699, 4.467, 14.444], [-4.192, 4.421, 14.424], [-4.164, 0.9, 14.44], [-7.52, 2.722, 14.46], [-0.951, 2.654, 14.487], [-10.739, 0.865, 14.544], [-8.601, 0.865, 15.52], [-11.903, 6.213, 15.522], [-5.366, 6.188, 15.506], [-11.817, 2.67, 15.556], [-5.336, 2.676, 15.556], [-2.093, 4.478, 15.586], [-8.648, 4.449, 15.667], [-2.071, 0.921, 15.718], [-6.495, 4.445, 16.724], [-3.244, 6.213, 16.735], [-3.242, 2.717, 16.762], [-12.995, 4.448, 16.791], [-6.472, 0.886, 16.759], [-12.972, 0.888, 16.806], [-9.718, 6.23, 16.815], [-9.73, 2.654, 16.838], [-2.083, 0.907, 18.102], [-2.081, 4.456, 18.086], [-11.831, 6.196, 18.052], [-8.55, 0.905, 18.057], [-11.868, 2.7, 18.065], [-8.582, 4.431, 18.104], [-5.35, 6.226, 18.025], [-5.384, 2.666, 18.05], [-0.939, 2.684, 19.325], [-0.938, 6.217, 19.29], [-10.734, 0.903, 19.303], [-7.469, 2.667, 19.337], [-10.739, 4.443, 19.358], [-7.471, 6.22, 19.294], [-4.228, 0.904, 19.282], [-4.218, 4.451, 19.294], [-2.062, 0.898, 20.517], [-2.028, 4.448, 20.546], [-11.884, 6.228, 20.558], [-8.643, 0.896, 20.55], [-11.856, 2.669, 20.572], [-8.606, 4.445, 20.579], [-5.35, 6.223, 20.51], [-5.316, 2.682, 20.522], [-3.231, 2.678, 21.722], [-3.244, 6.214, 21.698], [-12.97, 0.906, 21.752], [-9.74, 2.66, 21.81], [-12.965, 4.448, 21.804], [-9.738, 6.234, 21.78], [-6.509, 0.904, 21.708], [-6.496, 4.446, 21.772], [-2.125, 0.909, 22.942], [-2.203, 4.443, 23.006], [-11.783, 6.259, 23.06], [-8.625, 0.898, 23.047], [-11.824, 2.653, 23.088], [-8.707, 4.446, 23.067], [-5.465, 6.218, 22.988], [-5.472, 2.67, 22.987], [-1.006, 2.688, 24.191], [-1.042, 6.213, 24.165], [-10.851, 0.915, 24.466], [-7.476, 2.682, 24.355], [-10.786, 4.435, 24.371], [-7.503, 6.239, 24.328], [-4.259, 0.875, 24.175], [-4.232, 4.427, 24.238]]}}, {"contact_face": "(10-11)", "contact_strains_percent": [5.6, 2.8], "area_angstrom2": 92.4, "formula": "As40Cd42Ni42Se42", "electron_barrier_eV": 0.32, "hole_barrier_eV": 1.09, "interface_energy_J_per_m2": 0.79, "k_mesh": [4, 2, 1], "largest_force_eV_per_angstrom": 0.104, "relaxation_settled": true, "thickest_mixed_layer_angstrom": 0.0, "contact_atoms": 82, "contact_atoms_over_3.6_angstrom_from_the_semiconductors": 57, "structure_from_the_learned_potential": {"lattice_angstrom": [[4.346, 7.089, 0.0], [-8.692, 7.089, 0.0], [0.456, -1.223, 39.411]], "species": ["Ni", "Ni", "Ni", "Ni", "As", "As", "As", "As", "Ni", "Ni", "Ni", "Ni", "Ni", "As", "As", "As", "As", "Ni", "Ni", "Cd", "Se", "Se", "Cd", "Cd", "Se", "Cd", "Cd", "Se", "Se", "Se", "Cd", "Se", "Se", "Cd", "Cd", "Se", "Cd", "Cd", "Se", "Cd", "Se", "Cd", "Se", "Cd", "Se", "Cd", "Se", "Cd", "Se", "Cd", "Se", "Cd", "Se", "Cd", "Se", "Cd", "Se", "Cd", "Se", "Cd", "Se", "Cd", "Se", "Cd", "Se", "Cd", "Se", "Cd", "Se", "Cd", "Se", "Cd", "Se", "Cd", "Se", "Cd", "Se", "Cd", "Se", "Cd", "Se", "Cd", "Se", "Cd", "Se", "Se", "Cd", "Se", "Se", "Cd", "Cd", "Cd", "Se", "Se", "Cd", "Cd", "Se", "Se", "Se", "Cd", "Se", "Cd", "Cd", "Ni", "Ni", "As", "As", "As", "As", "Ni", "Ni", "Ni", "Ni", "As", "As", "As", "As", "Ni", "Ni", "Ni", "Ni", "Ni", "As", "As", "As", "As", "Ni", "Ni", "Ni", "Ni", "As", "As", "As", "As", "Ni", "Ni", "Ni", "Ni", "As", "As", "As", "As", "Ni", "Ni", "Ni", "Ni", "As", "As", "As", "As", "Ni", "Ni", "Ni", "Ni", "As", "As", "As", "As", "Ni", "Ni", "Ni", "Ni", "As", "As", "As", "As"], "cartesian_positions_angstrom": [[-3.224, 6.386, -15.949], [-4.5, 10.047, -15.876], [3.111, 6.504, -15.839], [-2.312, 2.965, -15.807], [1.018, 5.68, -14.869], [-5.682, 5.604, -14.84], [-0.077, 9.335, -14.741], [-6.696, 9.387, -14.772], [-7.574, 7.062, -14.857], [-2.127, 10.495, -14.837], [-0.998, 7.082, -14.75], [-0.009, 3.581, -14.459], [-5.12, 7.774, -14.901], [-4.114, 11.909, -14.449], [-1.999, 4.952, -14.421], [-0.742, 1.287, -14.198], [-3.017, 8.371, -14.278], [1.429, 7.773, -14.246], [-4.078, 4.312, -13.865], [-0.084, 6.98, -12.089], [-0.071, 4.24, -11.995], [-4.389, 11.633, -11.935], [-4.361, 7.342, -12.079], [-0.052, 0.173, -11.808], [-4.303, 4.661, -11.594], [-2.17, 10.642, -10.707], [2.094, 3.573, -10.675], [2.006, 7.909, -10.626], [-2.137, 8.001, -10.684], [-6.5, 8.018, -10.664], [-2.17, 3.462, -10.568], [-2.199, 11.507, -8.178], [2.181, 4.419, -8.165], [-2.165, 7.103, -8.179], [2.137, 7.085, -8.105], [-2.15, 4.433, -8.106], [-6.507, 7.078, -8.152], [-0.014, 10.656, -6.904], [-0.026, 7.992, -6.88], [-4.344, 10.622, -6.89], [-4.342, 7.96, -6.907], [0.02, 3.527, -6.882], [-0.0, 0.867, -6.914], [0.0, 7.088, -4.391], [0.0, 4.424, -4.391], [-4.346, 7.088, -4.391], [-4.346, 4.424, -4.391], [-4.346, 14.177, -4.391], [-4.346, 11.513, -4.391], [-2.173, 3.544, -3.136], [2.173, 7.968, -3.136], [-2.173, 10.633, -3.136], [-2.173, 7.968, -3.136], [-6.519, 10.633, -3.136], [-6.519, 7.968, -3.136], [2.173, 7.088, -0.627], [2.173, 4.424, -0.627], [-2.173, 7.088, -0.627], [-2.173, 4.424, -0.627], [-6.519, 7.088, -0.627], [-2.173, 11.513, -0.627], [0.0, 3.544, 0.627], [0.0, 0.879, 0.627], [0.0, 10.633, 0.627], [0.0, 7.968, 0.627], [-4.346, 10.633, 0.627], [-4.346, 7.968, 0.627], [-4.346, 14.177, 3.136], [-4.346, 11.513, 3.136], [0.0, 7.088, 3.136], [0.0, 4.424, 3.136], [-4.346, 7.088, 3.136], [-4.346, 4.424, 3.136], [-6.519, 10.633, 4.391], [-6.519, 7.968, 4.391], [-2.173, 3.544, 4.391], [2.173, 7.968, 4.391], [-2.173, 10.633, 4.391], [-2.173, 7.968, 4.391], [-6.493, 7.058, 6.87], [-2.146, 11.487, 6.907], [2.169, 7.066, 6.878], [2.167, 4.409, 6.923], [-2.189, 7.108, 6.911], [-2.166, 4.438, 6.899], [0.015, 0.916, 8.044], [-4.328, 10.591, 8.12], [-4.377, 7.944, 8.174], [0.016, 7.955, 8.143], [-4.313, 3.531, 8.171], [-0.022, 3.581, 8.203], [-4.324, 14.146, 10.475], [-4.3, 11.512, 10.621], [-4.238, 4.495, 10.658], [0.036, 6.985, 10.63], [-4.388, 7.132, 10.734], [-0.081, 4.356, 10.78], [-2.122, 8.226, 11.545], [2.248, 7.924, 11.763], [-6.476, 10.557, 11.737], [-6.646, 7.892, 11.949], [-2.084, 10.904, 12.001], [-2.272, 3.499, 12.184], [-3.021, 7.355, 13.48], [3.113, 7.04, 13.783], [0.081, 10.027, 14.303], [-4.96, 6.505, 14.422], [1.02, 6.397, 14.38], [-6.126, 10.255, 14.4], [-7.086, 7.722, 14.402], [-1.91, 11.514, 14.608], [-0.831, 7.87, 14.915], [0.424, 4.101, 14.783], [-1.899, 5.721, 14.612], [-3.961, 12.67, 14.574], [-0.461, 1.926, 14.661], [-2.796, 9.267, 14.773], [-2.074, 3.516, 15.02], [-4.959, 8.643, 15.725], [2.588, 5.208, 15.777], [1.595, 8.217, 15.872], [-4.085, 4.758, 15.977], [-0.442, 7.832, 17.154], [-1.81, 11.302, 16.975], [-7.256, 7.791, 16.757], [0.636, 4.376, 17.066], [-2.621, 8.848, 17.068], [-3.818, 12.59, 17.005], [-0.557, 2.187, 17.012], [-1.873, 5.878, 16.973], [-4.084, 6.858, 17.161], [-5.07, 10.484, 17.216], [2.925, 6.978, 17.344], [-2.844, 3.2, 17.267], [1.596, 2.602, 18.389], [0.13, 6.085, 18.662], [-0.718, 9.825, 18.49], [-6.146, 6.268, 18.397], [-2.952, 9.037, 19.405], [-3.914, 12.666, 19.451], [-0.638, 2.053, 19.44], [-2.044, 5.469, 19.321], [-5.032, 10.462, 19.654], [2.543, 6.864, 19.66], [-2.815, 3.185, 19.663], [-4.037, 6.856, 19.696], [-6.06, 8.17, 19.911], [1.542, 4.606, 19.861], [0.428, 8.114, 19.933], [-5.036, 4.641, 19.904], [-0.684, 4.079, 20.762], [-1.758, 7.346, 20.816], [-2.829, 10.963, 20.839], [-8.325, 7.543, 20.889], [-5.117, 10.366, 22.069], [2.461, 6.856, 22.06], [-2.895, 3.273, 22.048], [-3.87, 6.879, 22.132], [1.413, 4.496, 22.213], [0.206, 8.16, 22.31], [-5.198, 4.835, 22.258], [-6.194, 7.989, 22.28], [0.352, 2.299, 22.492], [-0.692, 5.834, 22.342], [-1.934, 9.32, 22.273], [-3.104, 12.901, 22.261]]}, "structure_relaxed_in_r2scan": {"lattice_angstrom": [[4.346, 7.089, 0.0], [-8.692, 7.089, 0.0], [0.43, -1.175, 39.457]], "species": ["Ni", "Ni", "Ni", "Ni", "As", "As", "As", "As", "Ni", "Ni", "Ni", "Ni", "Ni", "As", "As", "As", "As", "Ni", "Ni", "Cd", "Se", "Se", "Cd", "Cd", "Se", "Cd", "Cd", "Se", "Se", "Se", "Cd", "Se", "Se", "Cd", "Cd", "Se", "Cd", "Cd", "Se", "Cd", "Se", "Cd", "Se", "Cd", "Se", "Cd", "Se", "Cd", "Se", "Cd", "Se", "Cd", "Se", "Cd", "Se", "Cd", "Se", "Cd", "Se", "Cd", "Se", "Cd", "Se", "Cd", "Se", "Cd", "Se", "Cd", "Se", "Cd", "Se", "Cd", "Se", "Cd", "Se", "Cd", "Se", "Cd", "Se", "Cd", "Se", "Cd", "Se", "Cd", "Se", "Se", "Cd", "Se", "Se", "Cd", "Cd", "Cd", "Se", "Se", "Cd", "Cd", "Se", "Se", "Se", "Cd", "Se", "Cd", "Cd", "Ni", "Ni", "As", "As", "As", "As", "Ni", "Ni", "Ni", "Ni", "As", "As", "As", "As", "Ni", "Ni", "Ni", "Ni", "Ni", "As", "As", "As", "As", "Ni", "Ni", "Ni", "Ni", "As", "As", "As", "As", "Ni", "Ni", "Ni", "Ni", "As", "As", "As", "As", "Ni", "Ni", "Ni", "Ni", "As", "As", "As", "As", "Ni", "Ni", "Ni", "Ni", "As", "As", "As", "As", "Ni", "Ni", "Ni", "Ni", "As", "As", "As", "As"], "cartesian_positions_angstrom": [[-3.309, 6.398, -15.92], [-4.4, 9.976, -15.893], [3.134, 6.455, -15.832], [-2.168, 2.845, -15.858], [1.006, 5.698, -14.868], [-5.618, 5.66, -14.869], [-0.06, 9.374, -14.771], [-6.712, 9.369, -14.806], [-7.565, 7.078, -14.856], [-2.128, 10.56, -14.844], [-1.007, 7.067, -14.798], [-0.002, 3.595, -14.462], [-5.082, 7.827, -14.667], [-4.156, 11.914, -14.504], [-2.077, 4.907, -14.476], [-0.752, 1.297, -14.228], [-2.962, 8.408, -14.294], [1.407, 7.793, -14.206], [-4.143, 4.312, -13.745], [-0.104, 6.994, -12.113], [-0.07, 4.236, -12.024], [-4.385, 11.641, -11.936], [-4.361, 7.336, -12.049], [-0.063, 0.166, -11.822], [-4.296, 4.681, -11.477], [-2.182, 10.644, -10.689], [2.104, 3.589, -10.689], [2.003, 7.897, -10.622], [-2.142, 7.998, -10.674], [-6.519, 8.025, -10.656], [-2.14, 3.448, -10.562], [-2.208, 11.504, -8.151], [2.177, 4.418, -8.166], [-2.166, 7.091, -8.174], [2.134, 7.08, -8.102], [-2.138, 4.428, -8.092], [-6.512, 7.07, -8.16], [-0.01, 10.656, -6.908], [-0.028, 7.991, -6.879], [-4.356, 10.614, -6.887], [-4.346, 7.954, -6.909], [0.028, 3.519, -6.878], [-0.001, 0.862, -6.912], [0.0, 7.088, -4.391], [0.0, 4.424, -4.391], [-4.346, 7.088, -4.391], [-4.346, 4.424, -4.391], [-4.346, 14.177, -4.391], [-4.346, 11.513, -4.391], [-2.173, 3.544, -3.136], [2.173, 7.968, -3.136], [-2.173, 10.633, -3.136], [-2.173, 7.968, -3.136], [-6.519, 10.633, -3.136], [-6.519, 7.968, -3.136], [2.173, 7.088, -0.627], [2.173, 4.424, -0.627], [-2.173, 7.088, -0.627], [-2.173, 4.424, -0.627], [-6.519, 7.088, -0.627], [-2.173, 11.513, -0.627], [0.0, 3.544, 0.627], [0.0, 0.879, 0.627], [0.0, 10.633, 0.627], [0.0, 7.968, 0.627], [-4.346, 10.633, 0.627], [-4.346, 7.968, 0.627], [-4.346, 14.177, 3.136], [-4.346, 11.513, 3.136], [0.0, 7.088, 3.136], [0.0, 4.424, 3.136], [-4.346, 7.088, 3.136], [-4.346, 4.424, 3.136], [-6.519, 10.633, 4.391], [-6.519, 7.968, 4.391], [-2.173, 3.544, 4.391], [2.173, 7.968, 4.391], [-2.173, 10.633, 4.391], [-2.173, 7.968, 4.391], [-6.508, 7.044, 6.86], [-2.158, 11.48, 6.904], [2.154, 7.066, 6.88], [2.158, 4.411, 6.92], [-2.187, 7.102, 6.912], [-2.178, 4.434, 6.896], [0.008, 0.914, 8.028], [-4.34, 10.577, 8.107], [-4.391, 7.932, 8.145], [0.008, 7.948, 8.15], [-4.325, 3.523, 8.169], [-0.031, 3.579, 8.195], [-4.326, 14.119, 10.452], [-4.31, 11.484, 10.605], [-4.26, 4.472, 10.646], [0.0, 6.999, 10.654], [-4.441, 7.118, 10.707], [-0.102, 4.358, 10.756], [-2.191, 8.176, 11.562], [2.254, 7.887, 11.763], [-6.504, 10.566, 11.732], [-6.677, 7.888, 11.955], [-2.097, 10.856, 11.993], [-2.272, 3.478, 12.16], [-3.008, 7.352, 13.587], [3.122, 7.055, 13.812], [0.072, 10.045, 14.307], [-4.965, 6.464, 14.361], [1.013, 6.423, 14.367], [-6.151, 10.248, 14.4], [-7.098, 7.708, 14.418], [-1.906, 11.523, 14.602], [-0.809, 7.909, 14.922], [0.403, 4.139, 14.826], [-1.82, 5.746, 14.694], [-3.971, 12.663, 14.562], [-0.479, 1.954, 14.685], [-2.789, 9.295, 14.766], [-2.122, 3.546, 14.919], [-4.944, 8.614, 15.654], [2.575, 5.189, 15.779], [1.594, 8.276, 15.861], [-4.078, 4.782, 15.977], [-0.452, 7.837, 17.17], [-1.833, 11.302, 16.968], [-7.263, 7.778, 16.779], [0.654, 4.364, 17.092], [-2.673, 8.917, 17.096], [-3.852, 12.601, 16.998], [-0.574, 2.184, 17.056], [-1.91, 5.863, 17.072], [-4.096, 6.878, 17.149], [-5.075, 10.451, 17.211], [2.875, 6.975, 17.324], [-2.785, 3.283, 17.289], [1.589, 2.568, 18.375], [0.218, 6.097, 18.656], [-0.656, 9.834, 18.447], [-6.161, 6.259, 18.418], [-2.935, 9.053, 19.441], [-3.949, 12.652, 19.445], [-0.619, 2.04, 19.492], [-1.968, 5.478, 19.418], [-5.044, 10.398, 19.698], [2.553, 6.893, 19.639], [-2.832, 3.197, 19.738], [-3.989, 6.85, 19.635], [-6.066, 8.147, 19.909], [1.545, 4.575, 19.89], [0.409, 8.124, 19.928], [-5.027, 4.627, 19.872], [-0.675, 4.0, 20.854], [-1.794, 7.428, 20.882], [-2.844, 11.008, 20.828], [-8.359, 7.49, 20.943], [-5.078, 10.377, 22.122], [2.456, 6.822, 22.055], [-2.84, 3.272, 22.138], [-4.025, 6.831, 22.119], [1.42, 4.54, 22.26], [0.273, 8.145, 22.323], [-5.087, 4.507, 22.223], [-6.203, 8.051, 22.282], [0.405, 2.309, 22.514], [-0.771, 5.847, 22.357], [-1.889, 9.37, 22.296], [-3.022, 12.896, 22.309]]}}], "notes_on_the_results": {"notes": ["at electron barriers under 0.16 eV the Fermi level is inside r²SCAN's own conduction band, whose electrons may hold the barrier up", "the search could add or remove atoms at the chemical potentials given, as if from a reservoir, and the interface energy includes what that gained; had the two crystals been their only source, with pure elements left over, the same cells would give 0.89 J/m², or less if those elements reacted in turn", "the calculated gap is 0.2 to 0.4 eV narrower than the measured one"]}, "run_times": ["structure search with the learned potential PET-MAD, 2 runs (166 to 178 atoms): 1,042 to 1,120 s each on 16 vCPUs (AMD EPYC).", "r²SCAN relaxation in our DFT code (178 atoms): 483 s on 60 vCPUs (AMD EPYC).", "r²SCAN single point in our DFT code (178 atoms): 439 s on 60 vCPUs (AMD EPYC).", "r²SCAN relaxation in our DFT code (166 atoms): 571 s on 16 vCPUs (AMD EPYC).", "r²SCAN single point in our DFT code (166 atoms): 210 s on 60 vCPUs (AMD EPYC)."]}